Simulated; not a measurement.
{"series": "Scattering at IrAl(110), with roughness on the atoms' scale", "what_changes": "the roughness", "about": "These values are gathered from the members' own records, and the series may have further members that aren't given here. A pair of members is compared in the methods that have both. The methods disagree on it if two put it in opposite orders, each by more than any stated margin, and it's otherwise too close to tell if one is within that margin. Signs are counted likewise. A percentage is null where the mean size is within the margin. Agreement between methods doesn't show that they're right.", "quantities": [{"quantity": "drift_lost", "methods_and_checks": ["Plane-wave PAW DFT in the DFT code gave the probabilities with which the face reflects each Bloch state at the Fermi level of a half-infinite crystal into each other one. Boltzmann's equation then gave what that costs a current along the face, with the crystal's own band velocities and one mean free path for all states. Nothing is fitted. Structures were relaxed in r²SCAN (with rVV10 under a sheet), in cells about 1 nm wide, but for steps and ordered layers. A learned potential first relaxed any defects and roughness, and annealed or melted any cover that was laid at random, which may have ordered. All methods share those structures. Faces and their endings were chosen by their geometry, and not by their energies. drift_lost is 0 for a face that keeps every electron's velocity along it, and 1 for a diffuse one, and it passes 1 where electrons are turned back. One minus it is the specularity that gives a thick film the same resistivity under Fuchs' boundary condition on this crystal's own Fermi surface. That isn't the one that the free-electron formula would fit, nor the share that keeps its wavevector. The added resistivity times the thickness is for one such face on a film that is much thicker than the mean free path, and doesn't depend on that path. Both are means over the current's directions in the face, unless one is named. A point defect's cross-section is the rise in drift_lost over the flat bare face's, times the area for each defect. The atoms are frozen. Left out are roughness on scales beyond the cell, any conduction by surface states or by a covering layer itself, collisions while an electron lingers at the face, and a thin film's own quantised bands. This method missed its lab check. The main method differed from 14 measured rises in resistivity of thin single-crystal films, of 6 elemental metals, by a factor of 1.8 on average (all too low), with a guessed roughness or cover and the other face diffuse. In the one magnet it was over fourfold too low. It differed from 12 measured effects of covering or roughening a face by a factor of 2.0 on average, and on differences between one metal's covers did hardly better than predicting none. Nearly all of those measurements are from one laboratory. No compound has a firm check. Earlier calculations of scattering at faces missed too. For adsorbates in eight small cells, a cutoff of 570 eV, a thicker slab and a denser self-consistent mesh each moved drift_lost by at most 1.5%, four times the summed k-points by at most 3% (but one bare face's by 7%), and a deeper and finer relaxation by at most 6%. Cells 1.5 times as wide moved it by at most 3% for four rough faces and by +13% for an oxidised one, and raised four lone adsorbates' cross-sections by 0 to 23%. A smearing of 0.2 eV can itself change a face's reflections. Quantum wave packets, in tight-binding models fitted to DFT, were run on wide unrelaxed films 4 to 10 nm thick, with a lifetime of 15 fs. Their rise over the bulk's resistivity was the following multiple of this model's for the same finite film: 1.07 to 1.4 for rough Cu(111) and Cu(100), 1.4 to 1.6 for rough Rh(111), 1.6 to 2.4 for rough Mo(100), 0.8 to 0.9 for flat Cu(111), 1.2 to 1.3 for flat Rh(111), and 1.6 to 1.9 for flat Mo(100). On flat Cu(100) they gave a rise of 2 to 4%, where this model gives under 0.5%."], "members": [{"member": "flat and bare", "r²SCAN": 0.248, "PBEsol": 0.233, "LAK": 0.285, "PBEsol+SOC": 0.193}, {"member": "a quarter of a further layer, on random sites", "note": "A whole layer of the conductor is 2.12 Å thick. Its own record has a doubt."}, {"member": "half of a further layer, on random sites", "note": "A whole layer of the conductor is 2.12 Å thick. Its own record has a doubt."}, {"member": "three quarters of a further layer, on random sites", "note": "A whole layer of the conductor is 2.12 Å thick. Its own record has a doubt."}, {"member": "about half of a further layer, on the sites nearest to one point", "note": "It has one in each 101 Å². A whole layer of the conductor is 2.12 Å thick. Its own record has a doubt."}, {"member": "about one further layer's atoms, heaped two layers high about one point", "note": "It has one in each 101 Å². A whole layer of the conductor is 2.12 Å thick. Its own record has a doubt."}, {"member": "half of a further layer, as a strip between two straight steps", "note": "A whole layer of the conductor is 2.12 Å thick. Its steps are about 12.7 Å apart.", "r²SCAN": 0.436, "LAK": 0.445, "PBEsol+SOC": 0.394}]}]}